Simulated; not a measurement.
{"film": "amorphous In–Ga–Zn oxide (In:Ga:Zn = 1:4:1)", "defect": "one H in an oxygen vacancy", "method": "Plane-wave PAW DFT in VASP 6.6.1, with the potentials In_d, Ga_d_GW, Zn, O and H, at 450 eV, in a periodic amorphous cell of about 72 metal atoms, made self-consistent at the one k-point (¼, ¼, ¼). Each run begins with a rough one in PBEsol, which in a charged cell gives a BRMIX warning, as it starts from neutral atoms. Every run is a single point at a structure that r²SCAN relaxed in our DFT code, in a cell that a learned potential had quenched. A defect's structure is a minimum from a search about one site. It needn't be the lowest there, nor its charge the stable one. The cell has one defect for about 100 O, and a uniform background cancels any charge. Its O are matched to the perfect film's by the least movement, which also names any vacant site, and a distance from the defect is from the nearest of that site and its H. r²SCAN and LAK are meta-GGAs, and HSE06 is a screened hybrid. A quadrupole coupling, as NMR sees it, is C_Q = eQV_zz/h, where V_zz is the largest principal value in size of the electric field gradient at the nucleus, with the atoms at rest and no spin. η is that tensor's asymmetry, from 0 to 1, and near 1 the sign of C_Q means little. Q is 2.85783 for ²H, −25.58 for ¹⁷O, 772 for ¹¹⁵In, 107 for ⁷¹Ga and 122 for ⁶⁷Zn, in mb (Pyykkö, Mol. Phys. 116, 1328, 2018), the last good to 8%. The cores are frozen, so their polarisation is left out. The atoms described are any H, any hydroxyl's O, the nearest metal to any H on metal and, where electrons are trapped, the nearby metal or pair of metals whose spheres gain most s electrons in r²SCAN. Beside an H, those must also match the metals that hold the electrons in our DFT code. If that leaves no O or no metal, the most changed one is added, which is that within 4 Å whose 1s level the defect moves most, up or down. In, Ga and Zn count as bonded to O within 2.65, 2.35 and 2.5 Å, and to H within 2.45, 2.2 and 2.25, and H to O within 1.3.", "film's_making": "The film is modelled by 8 cubic, periodic and stoichiometric cells of 174 atoms, with no surface and no hydrogen of their own. A learned potential cooled each from a melt, at 10 K/ps from 1,900 to 700 K, at no pressure. r²SCAN relaxed the cells to zero pressure, though a cube keeps a shear stress of about 1 GPa, and aged them: it put a vacancy (neutral, and +2) or a proton at each O, or a hydride beside each metal atom, relaxed, undid that and relaxed again, and kept any form that was over 0.04 eV lower with no O–O or metal–metal bond. A wider search can still find lower ones. A sputtered or ALD film isn't made so, and its structure may differ.", "known_errors": "Against PySCF's r²SCAN with all electrons in 11 small molecules, the gradients at In, Ga and Zn were on average 10 to 12% too small with the usual potentials, and 2 to 4% with semicore ones, which free the next s and p shells. With either they were about 4% too small at O, and 3% too large at H. In four cells of amorphous InGaZnO₄, semicore potentials raised In's by 10%, Ga's by 9% and Zn's by 4%. No value here is corrected for that. In five defects' cells with the usual potentials, a cutoff of 600 eV or four k-points moved an element's in r²SCAN by under 1% on average. No larger cell was tried, and no second code has repeated a film.", "lab_check": "Against seven measured couplings of Zn, Ga and O in crystalline oxides and hydroxides, r²SCAN's median miss was 20%, which misses our bar of 15%, LAK's 20% and HSE06's 18%. r²SCAN's were 20 to 26% too small at three Ga, 43% at the one Zn, and up to 17% too large at three O. With semicore potentials, which we tried afterwards, its median miss was 18%. We found none at In or H, or in a film.", "series": "Quadrupole couplings: single H atoms in oxygen vacancies in amorphous In–Ga–Zn oxide (In:Ga:Zn = 1:4:1)", "cell": {"name": "cell 4, site 108", "atoms_with_no_defect": "In12 Ga48 Zn12 O102", "side_Å": 12.87, "film's_density_g/cm³": 5.53}, "charge": "+1", "hydrogen_is": "H on metal", "metals_about_the_vacant_site_in_the_perfect_film": "Ga2Zn", "atoms_within_4_Å_of_the_defect_or_described_below,_by_their_numbers_in_this_cell,_xyz_in_Å": "the vacant site: 0.23 0.11 -0.17; H 173: 0.00 0.00 0.00; Ga 21: -0.90 -1.13 -0.65; Ga 34: 0.39 1.04 1.80; O 152: 2.03 0.32 1.46; O 108: -1.15 1.91 1.33; O 97: 0.36 -2.28 1.22; O 163: -1.65 -0.03 -2.06; Zn 63: -0.43 1.37 -2.47; Ga 39: 1.98 -1.55 1.42; O 157: 0.05 -2.34 -1.69; O 168: -2.47 -1.82 0.02; O 93: 1.46 1.36 -2.96; O 120: -2.25 -0.50 2.54; O 145: 2.92 -2.07 -0.09; Ga 20: 1.85 -2.75 -1.48; O 151: 0.06 0.38 3.53; O 102: -1.20 3.03 -1.75; Ga 49: -2.78 1.20 2.02; O 160: 3.57 0.99 -1.48; Ga 27: 2.81 0.05 -2.90; O 109: -3.62 1.18 0.28; O 80: 1.53 3.69 -0.50; O 154: 0.80 2.77 2.69; Ga 55: 2.92 2.75 -1.34; Ga 57: -3.91 -0.62 -0.16", "about_this_form": ["The perfect film here is a lower form of the cell, to which the search for this defect led."], "nuclei": [{"nucleus": "²H of atom 173", "is": "an H on metal", "neighbours_(and_how_many_O_each_metal_has)": "Ga at 1.58 Å (3 O), Ga at 2.11 Å (4 O); nearest O at 2.52 and 2.59 Å", "C_Q_MHz": {"r²SCAN": 0.08, "LAK": 0.083, "HSE06": 0.081}, "η": {"r²SCAN": 0.09, "LAK": 0.08, "HSE06": 0.1}}, {"nucleus": "¹⁷O of atom 80", "is": "the most changed O within 4 Å", "neighbours_(and_how_many_O_each_metal_has)": "Ga at 1.88 Å (4 O), Ga at 1.95 Å (5 O), Ga at 1.96 Å (4 O)", "from_the_defect_Å": 3.83, "in_the_perfect_film": "Ga at 1.83 Å (4 O), Ga at 1.90 Å (5 O), Zn at 2.20 Å (5 O)", "moved_from_there_Å": 0.96, "in_the_perfect_film_in_r²SCAN": {"C_Q_MHz": -4.69, "η": 0.55}, "C_Q_MHz": {"r²SCAN": 5.32, "LAK": 4.97, "HSE06": 5.52}, "η": {"r²SCAN": 0.39, "LAK": 0.39, "HSE06": 0.41}}, {"nucleus": "⁷¹Ga of atom 21", "is": "the nearest metal to an H on metal", "neighbours": "O at 1.84, 1.86 and 1.94 Å; H at 1.58 Å; nearest metal Ga at 3.09 Å", "from_the_defect_Å": 1.58, "in_the_perfect_film": "O at 1.81, 1.84, 1.86 and 1.91 Å; nearest metal Zn at 2.84 Å", "moved_from_there_Å": 0.11, "in_the_perfect_film_in_r²SCAN": {"C_Q_MHz": 18.1, "η": 0.99}, "C_Q_MHz": {"r²SCAN": -21.0, "LAK": -21.0, "HSE06": -21.4}, "η": {"r²SCAN": 0.94, "LAK": 0.96, "HSE06": 0.95}}], "other_atoms_within_4_Å": {"columns": "the atom (and its neighbours), its distance from the defect in Å, C_Q in MHz in the perfect film in r²SCAN, the same here in r²SCAN, LAK and HSE06, and η here in r²SCAN", "rows": ["Ga 34 (4 O and 1 H, was 5 O) 2.11 33.2 -34.5 -34.7 -35.9 0.75", "O 152 (InGa2) 2.44 5.24 4.90 4.56 5.06 0.68", "O 108 (Ga3) 2.59 4.53 4.57 4.29 4.67 0.56", "O 97 (Ga2) 2.61 -5.22 4.82 4.50 5.00 0.96", "O 163 (Ga2Zn) 2.64 4.79 5.46 5.06 5.66 0.44", "Zn 63 (4 O, was 5 O) 2.71 14.1 26.5 26.9 27.0 0.57", "Ga 39 (4 O) 2.89 -19.2 -17.2 -17.2 -18.2 0.10", "O 157 (Ga3) 2.89 6.31 6.30 5.87 6.53 0.03", "O 168 (InGa2) 3.07 4.87 4.57 4.35 4.73 0.32", "O 93 (Ga2Zn) 3.30 3.26 3.22 3.04 3.34 0.33", "O 120 (Ga3) 3.43 5.18 5.04 4.78 5.22 0.48", "O 145 (Ga3) 3.46 6.13 6.07 5.66 6.28 0.29", "Ga 20 (4 O) 3.54 19.6 17.2 17.0 17.7 0.97", "O 151 (Ga3) 3.55 5.96 5.91 5.58 6.11 0.23", "O 102 (InGa2Zn) 3.62 -3.98 5.09 4.81 5.19 0.73", "Ga 49 (5 O) 3.64 19.8 17.9 18.1 18.5 0.80", "O 160 (Ga3) 3.69 5.94 5.49 5.05 5.75 0.17", "Ga 27 (4 O) 3.76 20.0 19.2 19.1 20.0 0.93", "O 109 (Ga3) 3.82 5.88 5.81 5.50 5.95 0.29", "O 154 (Ga4) 3.94 1.84 1.75 1.65 1.83 0.16", "Ga 55 (4 O) 3.95 -20.2 13.3 13.4 13.5 0.74", "Ga 57 (4 O) 3.96 18.3 -17.9 -17.8 -18.5 0.91"]}, "run_times": ["r²SCAN ground state, with core levels and field gradients, in VASP, 2 runs (174 atoms): 717 to 796 s each on 16 vCPUs (AMD EPYC, Intel Xeon).", "LAK ground state, with core levels and field gradients, in VASP (174 atoms): 874 s on 16 vCPUs (AMD EPYC).", "HSE06 ground state, with core levels and field gradients, in VASP (174 atoms): 4,422 s on 16 vCPUs (AMD EPYC)."]}